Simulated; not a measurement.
{"formula": "TaCo2Zn", "space_group": "Fm-3m", "property": "Bader charges", "method": {"name": "r²SCAN, with Bader's analysis of the density", "program": "our DFT code", "known_error": "In our tests on over 100 crystals, our DFT code's and VASP's mean charges of an element differed by 0.01 e in the median, and by about 0.3 e at most, in perchlorates, where our DFT code's match a calculation with all the electrons."}, "notes": ["A Bader charge is not an oxidation state: in a salt it's usually smaller, and in an alloy it also counts how the atoms share the space.", "Our own script averages the atoms' charges, and gives any maximum of the density on a bond between two like atoms of a non-metal or metalloid to those atoms.", "Electrons between the atoms, as in an electride, count as an atom's unless the density has a maximum there.", "The values leave out spin–orbit coupling.", "The remaining notes are on the crystal's structure and ground state.", "r²SCAN can give a metal moments that are too large, or that the real one lacks, and can choose the wrong order."], "caution": "The crystal's structure or ground state is in some doubt; see the notes after the results.", "values": {"mean_charges_e": {"Ta": 1.11, "Co": -0.57, "Zn": 0.03}, "mean_basin_volumes_Å3": {"Ta": 13.7, "Co": 13.0, "Zn": 11.7}}, "structure": {"cell": {"a": 5.904}, "sites": [["Ta", "4a", 0, 0, 0], ["Co", "8c", 0.25, 0.25, 0.25], ["Zn", "4b", 0.5, 0.5, 0.5]], "relaxed_in": "r²SCAN", "starting_structure": "a calculated one from the Materials Project"}, "ground_state": {"method": "r²SCAN", "program": "our DFT code", "energy_above_hull_meV_per_atom": 0, "magnetic_order": "antiferromagnetic"}, "notes_on_the_results": {"notes": ["The remaining notes are on the crystal's structure and ground state.", "In its magnetic order, a distortion strains the crystal by up to 2.5%, which is averaged out in the structure that is given."]}, "run_times": {"this_property": ["Our DFT code, r²SCAN single point with Bader charges (8 atoms, 864 k-points, spin-polarised): 94 s on 4 vCPUs (AMD EPYC)."]}}